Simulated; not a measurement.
{"formula": "La2Ir4InGe3", "space_group": "P-4m2", "property": "Mössbauer parameters", "of": {"nucleus": "193Ir"}, "method": {"name": "r²SCAN", "program": "dft", "known_error": "These runs use's own PAW data, which differ from the ground state's."}, "notes": ["Spin–orbit coupling is left out, which can move the gradients at and beside Ir and In. In our tests it moved some heavy elements' by next to nothing, and Bi's in Bi₂Se₃ by over half."], "values": {"sites": {"Ir1": {"isomer_shift_mm_per_s": -0.48, "quadrupole_splitting_mm_per_s": 1.18, "Vzz_1e21_V_per_m2": 7.64, "asymmetry": 0, "Vzz_axis": "along c"}, "Ir2": {"isomer_shift_mm_per_s": -0.5, "quadrupole_splitting_mm_per_s": 1.07, "Vzz_1e21_V_per_m2": 6.97, "asymmetry": 0, "Vzz_axis": "along c"}, "Ir3": {"isomer_shift_mm_per_s": 0.7, "quadrupole_splitting_mm_per_s": 2.13, "Vzz_1e21_V_per_m2": 13.1, "asymmetry": 0.56, "Vzz_axis": "at right angles to c"}}, "mean_isomer_shift_mm_per_s": 0.1}, "structure": {"cell": {"a": 4.274, "c": 10.617}, "sites": [["La", "2g", 0, 0.5, 0.2467], ["Ir", "1a", 0, 0, 0], ["Ir", "1b", 0.5, 0.5, 0], ["Ir", "2g", 0, 0.5, 0.6461], ["In", "1c", 0.5, 0.5, 0.5], ["Ge", "1d", 0, 0, 0.5], ["Ge", "2g", 0, 0.5, 0.8763]], "relaxed_in": "r²SCAN", "starting_structure": "a calculated one from the Alexandria database"}, "ground_state": {"method": "r²SCAN", "program": "dft", "energy_above_hull_meV_per_atom": 27, "magnetic_order": "none"}, "notes_on_the_results": {"notes": ["The parameters are for atoms at rest. Velocities are for the γ ray of 73 keV. The splitting has the sign of eQVzz, for the ground level's tabulated quadrupole moment Q of +751 mb (Stone, IAEA, INDC(NDS)-0833, 2021). A site's number counts its element's sites in the structure's order.", "By Löwdin's projections in the DFT code, Ir1's d orbitals hold 8.08 electrons, and dxy + dx²−y² − (dxz + dyz)/2 − dz² is −0.21, with z along the axis of Vzz; Ir2's d orbitals hold 8.08 electrons, and dxy + dx²−y² − (dxz + dyz)/2 − dz² is −0.19, with z along the axis of Vzz; Ir3's d orbitals hold 8.17 electrons, and dxy + dx²−y² − (dxz + dyz)/2 − dz² is −0.05, with z along the axis of Vzz. These counts move charge from anions to cations, so they compare only between sites with like neighbours, and to about 0.03 electron. A positive imbalance makes Vzz more positive, but uneven p orbitals, which aren't counted, often outweigh it.", "The isomer shift is against Ir metal, from the density at the nucleus by a straight line that is fitted to the measured shifts of 7 sites. So few sites make the known error itself unsure, and five of them are complex ions, which we calculated in salts of our own choice."]}, "run_times": {"this_property": ["r²SCAN single point with electric field gradients (10 atoms, 2,000 k-points): 74 s on 4 vCPUs (Intel Xeon).", "r²SCAN single point with electric field gradients on a coarser k-mesh as a check (10 atoms, 968 k-points): 56 s on 4 vCPUs (Intel Xeon).", "r²SCAN single point (10 atoms, 432 k-points): 48 s on 4 vCPUs (AMD EPYC).", "Together these used 12 vCPU-minutes."]}}